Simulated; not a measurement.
{"formula": "Ga2Si2O7", "space_group": "C2/m", "property": "phonon spectrum", "method": {"name": "harmonic phonons by finite displacements in r²SCAN", "program": "Our DFT code for the forces and phonopy 4.13 for the dynamical matrices, with our own scripts for the force constants, their interpolation and the sums", "known_error": "In our tests of r²SCAN, 11 of 136 crystals with a measured structure had an imaginary mode, and in 7 crystals whose lowest mode was at 20i to 73i cm⁻¹, VASP's lay within 9 cm⁻¹ of it. Those tests had phonopy's usual interpolation, and not this one, which hasn't been tested against measurement. It's least sure for the softest sound waves, which it can make too stiff or too soft, above all in layers, chains or molecules."}, "notes": ["The force constants are from frozen waves at 9 distinct wavevectors, on a superlattice that is at least 12 Å across.", "The LO–TO splitting is from Born charges and ε∞ found by perturbation theory in our DFT code with r²SCAN.", "The optical frequencies at Γ are without the shift of the longitudinal modes.", "The zone's boundary is listed only where a wave doubles the cell.", "A negative frequency is an imaginary one.", "Wavevectors q are in the reciprocal axes of the conventional cell. After ≡ comes the shortest equivalent one.", "The remaining notes are on the crystal's structure and ground state.", "The gap in r²SCAN is typically 20 to 30% too narrow, by our tests."], "caution": "Some of these results are doubtful; see the notes after them.", "values": {"has_imaginary_modes": true, "most_imaginary_frequency_cm-1": -81, "most_imaginary_at": "q = (0, 0, 1/2)", "highest_frequency_cm-1": 1302, "optical_frequencies_at_gamma_cm-1": [97, 97, 97, 182, 189, 210, 246, 260, 299, 357, 361, 376, 383, 388, 456, 466, 492, 500, 510, 511, 549, 605, 715, 843, 887, 900, 954, 974, 986, 1234], "highest_longitudinal_frequency_at_gamma_cm-1": 1302, "frequencies_at_zone_boundary_cm-1": {"q = (0, 0, 1/2)": [-81, 107, 136, 136, 144, 170, 176, 219, 237, 285, 294, 331, 334, 344, 354, 356, 358, 436, 474, 487, 507, 511, 540, 560, 592, 716, 872, 907, 922, 923, 977, 1063, 1247], "q = (1, 0, 0) ≡ (0, 1, 0)": [40, 86, 159, 165, 166, 176, 191, 225, 246, 275, 279, 291, 306, 340, 364, 390, 410, 449, 469, 477, 487, 493, 518, 531, 640, 734, 857, 888, 933, 936, 972, 1050, 1241], "q = (1/2, 1/2, 0)": [63, 81, 95, 113, 144, 174, 192, 199, 234, 255, 276, 289, 313, 363, 383, 404, 412, 448, 454, 482, 483, 503, 548, 592, 624, 697, 874, 887, 936, 967, 982, 995, 1268], "q = (1/2, 1/2, 1/2)": [73, 98, 117, 130, 161, 168, 208, 215, 222, 240, 268, 318, 328, 351, 359, 407, 416, 431, 443, 475, 488, 549, 558, 591, 596, 701, 829, 890, 903, 964, 989, 1030, 1254], "q = (1, 0, 1/2) ≡ (0, 1, 1/2)": [82, 98, 98, 121, 143, 172, 194, 206, 215, 230, 241, 302, 348, 358, 369, 415, 416, 450, 467, 467, 512, 534, 535, 548, 599, 726, 862, 872, 901, 959, 992, 1019, 1239]}, "dispersion_cm-1": {"(ζ, 0, 0)": {"ζ = 0": [0, 0, 0, 97, 97, 100, 189, 210, 233, 246, 260, 302, 361, 376, 383, 388, 391, 456, 466, 492, 500, 510, 549, 605, 632, 715, 856, 900, 933, 954, 974, 986, 1282], "ζ = 1/4*": [-25, 42, 108, 111, 121, 122, 182, 191, 201, 252, 262, 293, 357, 368, 393, 405, 415, 447, 450, 489, 496, 507, 549, 611, 625, 708, 865, 898, 922, 958, 973, 995, 1280], "ζ = 1/2*": [36, 59, 130, 136, 150, 157, 178, 200, 205, 262, 264, 280, 344, 367, 384, 408, 431, 438, 449, 481, 485, 499, 545, 594, 625, 710, 876, 895, 907, 959, 970, 1016, 1271], "ζ = 1": [40, 86, 159, 165, 166, 176, 191, 225, 246, 275, 279, 291, 306, 340, 364, 390, 410, 449, 469, 477, 487, 493, 518, 531, 640, 734, 857, 888, 933, 936, 972, 1050, 1241]}, "(0, ζ, 0)": {"ζ = 0": [0, 0, 0, 97, 97, 104, 182, 189, 210, 246, 289, 299, 357, 361, 376, 383, 414, 456, 489, 492, 500, 510, 511, 549, 637, 715, 843, 887, 954, 974, 986, 1045, 1234], "ζ = 1/3*": [-27, 62, 100, 104, 120, 129, 178, 207, 227, 237, 289, 295, 336, 353, 379, 382, 426, 458, 482, 489, 489, 507, 510, 546, 638, 720, 847, 890, 951, 970, 974, 1047, 1235], "ζ = 1/2*": [-23, 76, 120, 131, 135, 168, 174, 217, 226, 248, 290, 291, 316, 349, 380, 386, 425, 460, 470, 480, 489, 503, 512, 542, 638, 725, 850, 892, 946, 961, 969, 1048, 1237], "ζ = 1": [40, 86, 159, 165, 166, 176, 191, 225, 246, 275, 279, 291, 306, 340, 364, 390, 410, 449, 469, 477, 487, 493, 518, 531, 640, 734, 857, 888, 933, 936, 972, 1050, 1241]}, "(0, 0, ζ)": {"ζ = 0": [0, 0, 0, 97, 97, 116, 187, 189, 210, 246, 260, 345, 361, 376, 383, 388, 413, 456, 466, 494, 500, 510, 515, 549, 605, 715, 844, 900, 954, 974, 986, 1039, 1247], "ζ = 1/4*": [-35, 73, 92, 125, 134, 149, 178, 185, 222, 267, 272, 326, 341, 356, 372, 389, 402, 443, 464, 496, 508, 509, 527, 547, 601, 715, 858, 905, 928, 957, 981, 1053, 1246], "ζ = 1/2": [-81, 107, 136, 136, 144, 170, 176, 219, 237, 285, 294, 331, 334, 344, 354, 356, 358, 436, 474, 487, 507, 511, 540, 560, 592, 716, 872, 907, 922, 923, 977, 1063, 1247]}}, "density_of_states": {"bin_width_cm-1": 100, "percent_of_modes": [6, 15, 13, 13, 15, 10, 3, 3, 6, 9, 3, 0, 3, 0], "percent_imaginary": 0.3}, "mean_frequency_cm-1": null, "zero_point_energy_meV_per_atom": null, "vibrational_entropy_J_per_K_mol_atoms": null, "isochoric_heat_capacity_J_per_K_mol_atoms": null}, "structure": {"cell": {"a": 6.279, "b": 8.074, "c": 4.669, "beta": 105.13}, "sites": [["Ga", "4g", 0, 0.3111, 0], ["Si", "4i", 0.2248, 0, 0.4043], ["O", "2c", 0, 0, 0.5], ["O", "4i", 0.4077, 0, 0.7284], ["O", "8j", 0.2305, 0.1667, 0.2092]], "relaxed_in": "r²SCAN", "starting_structure": "a calculated one from the Alexandria database"}, "ground_state": {"method": "r²SCAN", "program": "our DFT code", "energy_above_hull_meV_per_atom": 60, "magnetic_order": "none"}, "notes_on_the_results": {"notes": ["For the interpolation, each force constant, apart from the dipoles' part, which is summed by Ewald's method, is shared among its pair's periodic images, with weights that fall as the seventh power of their distance, and the shares are then adjusted to meet Born and Huang's conditions of rotational invariance and zero stress. That leaves the modes at the superlattice's own wavevectors as they were calculated.", "There are imaginary modes at 1 of the 9 wavevectors that were calculated. The lowest calculated mode is 81i cm⁻¹ at q = (0, 0, 1/2). It has 52% of its kinetic energy on O and 48% on Ga. O moves furthest. So the crystal would distort at 0 K, unless zero-point motion prevents it. Heat can make such a structure stable, which harmonic phonons can't show.", "The sums over the modes don't count as values, since they need every mode to be real. With every imaginary mode, which is 0.3% of all, taken as a real one of the same size, the sums over the zone give a mean frequency of 477 cm⁻¹, a zero-point energy of 88.6 meV per atom, and at 298 K an entropy of 16.1 and a heat capacity of 16.5 J/(K·mol of atoms). The lowest gap in the spectrum runs from 647 to 691 cm⁻¹.", "The dispersion's lines are in the reciprocal axes of the conventional cell, and run from Γ up to the wave that doubles the primitive cell. A point with * is interpolated, which is least sure for the lowest branches, and can make a real mode imaginary, or an imaginary one real. At ζ = 0 the longitudinal modes have their shift for that direction.", "The remaining notes are on the crystal's structure and ground state.", "Another structure of this formula, one from Alexandria in space group P2_1/c, lies 28 meV per atom below the crystal."]}, "run_times": {"this_property": ["Our DFT code, r²SCAN single point, 23 runs (11 atoms, 128 k-points): 11 to 18 s each on 4 vCPUs (AMD EPYC), summing to 5.1 min.", "Our DFT code, r²SCAN single point, 104 runs: from 8 s (22 atoms, 64 k-points) to 22 s (44 atoms, 32 k-points) on 16 vCPUs, summing to 22 min.", "Our DFT code, r²SCAN DFPT permittivity and Born charges with their ground state (11 atoms, 80 k-points, further k-points of its own for the field's response): 11 s on 16 vCPUs (AMD EPYC).", "phonopy, phonon spectrum and thermal properties from given force constants (11 atoms): 4 s on 4 vCPUs (AMD EPYC).", "phonopy, phonon spectrum and thermal properties from given force constants (11 atoms): 30 s on 1 vCPU (Intel Xeon).", "phonopy, phonon density of states from given force constants (11 atoms): 11 s on 1 vCPU (Intel Xeon).", "phonopy, phonon dispersion from given force constants (11 atoms): 1 s on 1 vCPU (Intel Xeon).", "Together these used 6.3 vCPU-hours."]}}